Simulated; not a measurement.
{"formula": "Cd(CH4N2S)2(SCN)2·2H2O", "space_group": "P-1", "property": "point defect", "of": {"defect": "O vacancy"}, "method": {"name": "r²SCAN+rVV10 supercell at one k-point, searched from several starting structures in PBEsol, corrected for its size, and set against HSE06's band edges", "program": "VASP 6.6.1, with our DFT code for the band edges and the permittivity, and pydefect 0.10.1 for the correction", "known_error": "Seven anion vacancies' levels were 0.6 eV from measured ones on average; formation energies were 0.5 eV off for Schottky and Frenkel pairs, nearly all in halides, and a like calculation of neutral oxygen vacancies was 0.8 eV off."}, "notes": ["Charges from +2 to 0 were calculated, in a supercell of 116 atoms whose images lie 10.3 Å apart. There, at one mean-value k-point, away from Γ, VASP relaxed eight defect structures with PBEsol, and then, with r²SCAN+rVV10, the best at each charge that the defect held. A relaxation stops, often at its first step in the second functional, once it is predicted to gain under 4 meV more in the first or 8 meV in the second, and that gain is counted. One that runs out of steps may have up to 50 meV left. The size correction (after Kumagai and Oba) uses a static permittivity of 4.7 to 6.5 by axis.", "The remaining notes are on the crystal's structure and ground state.", "The gap in r²SCAN+rVV10 is typically 20 to 30% too narrow, by our tests."], "caution": "Some of these results are doubtful; see the notes after them.", "structure": {"cell": {"a": 5.76, "b": 7.15, "c": 8.66, "alpha": 75.14, "beta": 77.95, "gamma": 89.74}, "sites": [["Cd", "1a", 0, 0, 0], ["C", "2i", 0.0767, 0.2039, 0.5646], ["C", "2i", 0.4949, 0.2272, 0.0258], ["O", "2i", 0.3088, 0.5721, 0.6831], ["N", "2i", 0.1527, 0.8458, 0.4002], ["N", "2i", 0.1701, 0.3281, 0.4224], ["N", "2i", 0.3062, 0.1471, 0.0765], ["H", "2i", 0.0651, 0.3797, 0.3423], ["H", "2i", 0.2255, 0.9452, 0.2947], ["H", "2i", 0.2567, 0.7861, 0.4793], ["H", "2i", 0.2858, 0.593, 0.7922], ["H", "2i", 0.3061, 0.4312, 0.6999], ["H", "2i", 0.3475, 0.3639, 0.39], ["S", "2i", 0.2424, 0.6621, 0.0414], ["S", "2i", 0.2591, 0.1133, 0.6981]], "relaxed_in": "r²SCAN+rVV10", "starting_structure": "a measured one from the Crystallography Open Database"}, "values": {"host_band_gap_eV": 4.73, "stable_charges": [2, 0], "further_charges_may_be_stable": true, "transition_levels": [{"charges": "+2/0", "above_valence_band_eV": 0.63, "below_conduction_band_eV": 4.1}], "formation_energy_with_fermi_level_at_valence_band_top_eV": {"+2": -0.14, "+1": 1.37, "0": 1.11}, "formation_energy_with_fermi_level_in_mid_gap_eV": 1.11, "growth_for_these_energies": {"chemical_potentials_from_elements_at_0_K_eV": {"O": -2.33}, "in_equilibrium_with": ["the phases into which the crystal would decompose, in its place", "elemental C", "elemental S", "solid C₃H₆N₆", "solid (NH₄)₂S₅ from the Materials Project", "solid NH₄CH₂O₂N from the Materials Project"]}}, "ground_state": {"method": "r²SCAN+rVV10", "program": "our DFT code", "energy_above_hull_meV_per_atom": 88, "magnetic_order": "none"}, "notes_on_the_results": {"notes": ["Aligned by the mean electrostatic potential, HSE06's valence-band top lies 0.42 eV below r²SCAN+rVV10's, and its conduction-band bottom 0.37 eV above r²SCAN+rVV10's, whose gap is 3.94 eV with the supercell's settings. Unless it is said below, a deep level stays put while those edges move, so its depth changes by that edge's shift.", "The level (+2/0) takes more than one electron at once (negative U), and there the charge +1 lies 0.89 eV higher.", "At a charge of +2, one H atom nearby moves 1.8 Å away from the site, and then has 1 S at 1.36 Å, while one other H atom moves 1.4 Å away from the site. At a charge of 0, its 2 nearest H (at first 0.98 Å away) move about 0.55 Å inwards.", "By these energies the crystal can't form from H₂, N₂ and O₂ at 1000 K and 1 bar (−0.71 eV for H, −1.03 eV for N and −1.10 eV for O), so, of the growths that its competing phases allow, the one that needs the least of those gases is taken, whether or not it is the best. These energies put the crystal 86 meV per atom above its competing phases of other formulas, so it is taken as level with them, which narrows the chemical potentials' range or fixes them.", "No run was made at a negative charge, since the search stops where PBEsol shows no level of the defect's own for more electrons, so such a state isn't ruled out.", "With the Fermi level at the conduction-band bottom, S on O's site and a distant vacancy of S together cost 1.7 eV less, so there this vacancy may turn into such a pair.", "With the Fermi level less than 0.07 eV above the valence-band top its energy is below zero, so it would form until it had pushed the Fermi level back. No growth is in equilibrium with so unstable a crystal. Its own atoms' chemical potentials are on average 0.09 eV higher than those that are used, and one element's may be many times that, which would shift the formation energies, but not the levels.", "By this method, the last hole at a charge of +2 is bound hardly more deeply, if at all, than one that traps itself in the perfect crystal, which gains 0.56 eV with its self-interaction avoided. So it may belong or pass to the host, and that charge may not be stable. Only the nearest neighbours are listed, so longer bonds may be left out. HSE06 often makes so wide a gap too narrow, by a few tenths of an eV or, in the widest, by over 2 eV, so levels may lie further from one edge or both than is given, and one just inside the true gap may be missed. The edges' error also passes into the formation energies of charged states, and of those with a shallow or localised carrier.", "The remaining notes are on the crystal's structure and ground state.", "Its volume ends 5% smaller than in the measured structure from which it began. The calculation leaves out thermal and zero-point expansion."]}, "run_times": {"this_property": ["Our DFT code, r²SCAN single point, 2 runs (29 atoms): 7 s (36 k-points) and 13 s (128 k-points) on 16 vCPUs (AMD EPYC).", "Our DFT code, r²SCAN single point with band energies, 4 runs (29 atoms, 36 k-points): from 8 s (bands at 45 k-points) to 11 s (bands at 71 k-points) on 16 vCPUs (AMD EPYC), summing to 38 s.", "Our DFT code, HSE06 single point with band energies (29 atoms, 18 k-points, bands at 5 k-points): 1.9 min on 16 vCPUs (AMD EPYC).", "Our DFT code, r²SCAN single point with band energies (29 atoms, 60 k-points, bands at 4 k-points): 8 s on 16 vCPUs (AMD EPYC).", "Our DFT code, r²SCAN DFPT Γ-point phonons, permittivity and Born charges with their ground state (29 atoms, 36 k-points, further k-points of its own for the field's response): 68 s on 16 vCPUs (AMD EPYC).", "pydefect, finite-size charge corrections, 12 runs: 2 to 11 s each on 4 vCPUs, summing to 43 s.", "Its runs, timed or not, include those on the perfect crystal, and any on an element, but not those behind its hull of competing phases."]}}